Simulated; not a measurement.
{"formula": "SnNb2O6", "space_group": "C2/c", "property": "large polarons", "method": {"name": "r²SCAN, by Fröhlich's model and Feynman's solution of it, from the band masses, the Born charges and the vibrations at Γ", "program": "dft", "known_error": "In our tests on six simple semiconductors and halides, the electrons' coupling lay within 20% of the value that follows from measurements in five (listed by Devreese, arXiv:cond-mat/0004497) and was half of it in CuCl (whose measured phonon we took from memory), and holes, edges of d or f bands and compounds of Pb, Bi or Po weren't tested."}, "notes": ["Spin–orbit coupling is left out. Where an edge is made of the levels of Sn, other than s levels, it can change that carrier's mass severalfold, and the other values change with the mass.", "Masses are in electron masses, at the polar phonons' energy from each band edge, and α is the Fröhlich coupling. The model leaves out short-range forces, which can trap a carrier whatever its α.", "Here k is in the reciprocal vectors of the cell that is given.", "The remaining notes are on the crystal's structure and ground state.", "The gap in r²SCAN is typically 20 to 30% too narrow, by our tests."], "caution": "Some of these results are doubtful; see the notes after them.", "structure": {"cell": {"a": 17.168, "b": 4.892, "c": 5.586, "beta": 91.39}, "sites": [["Sn", "4e", 0, 0.2273, 0.25], ["Nb", "8f", 0.1699, 0.2407, 0.6749], ["O", "8f", 0.0729, 0.0804, 0.5929], ["O", "8f", 0.1435, 0.4602, 0.9269], ["O", "8f", 0.2191, 0.0609, 0.3508]], "relaxed_in": "r²SCAN", "starting_structure": "a measured one from the Crystallography Open Database"}, "values": {"electron_frohlich_coupling": 3.29, "electron_polaron_binding_meV": 224, "electron_polaron_mass_m_e": 5.2, "hole_frohlich_coupling": 2.59, "hole_polaron_binding_meV": 179, "hole_polaron_mass_m_e": 2.2, "mean_longitudinal_polar_phonon_meV": 65}, "ground_state": {"method": "r²SCAN", "program": "dft", "energy_above_hull_meV_per_atom": 0, "magnetic_order": "none"}, "notes_on_the_results": {"notes": ["ε∞ is 6.22 and ε₀ is 106, and 1/ε∞ − 1/ε₀, as a mean over directions, is 0.146. The longitudinal polar modes that screen most lie between 26 and 108 meV. One mean stands for them only roughly.", "Electrons, at a point near k = (0.98, 0.27, −0.14): the conductivity mass is 2.4, and α uses ⟨√m⟩² = 2.2. Summed over the polar modes, α is 3.29, and with a mean phonon of 65 meV the length √(ħ/2mω) is 5.2 Å. The polaron is bound by 224 meV, and its mass is 5.2. By direction and band, the masses run from about 1.4 to 5.1 or more, so one mass stands for them only roughly. So heavy a carrier, with so short a length, may really be a small polaron, which this model doesn't describe.", "Holes, at the zone-boundary point k = (1, 0, 0): the conductivity mass is 1.1, and α uses ⟨√m⟩² = 1.4. Summed over the polar modes, α is 2.59, and with a mean phonon of 67 meV the length √(ħ/2mω) is 6.4 Å. The polaron is bound by 179 meV, and its mass is 2.2. With the band's anisotropy, the coupling adds to the polaron's mass, to first order, as α = 3.61 would in a round band. By direction and band, the masses run from about 0.43 to 5.3 or more, so one mass stands for them only roughly.", "Each band within 0.12 eV of an edge is calculated out to 0.4 Å⁻¹ from it, and interpolated smoothly between the calculated directions. The conductivity mass is from the carriers' mean squared speed in those bands, by Boltzmann's weights. Their kT is set to two fifths of the phonons' energy, so that a parabolic band's current would be carried at that energy.", "For the coupling and the range of masses, a band is taken as a parabola in each direction, which understates α and the polaron's mass where it flattens further out. Where it doesn't reach the phonons' energy, the parabola is fitted where it comes nearest to that, and is rough. In the coupling, a split-off band counts by its Boltzmann factor at 300 K, or is left out if it's over 0.04 eV away and flat in some direction. A polaron's mass is the conductivity mass times the factor that Feynman's whole solution gives for the ellipsoid that best fits its band."]}, "run_times": {"this_property": ["r²SCAN DFPT Γ-point phonons, permittivity and Born charges with their ground state (18 atoms, 72 k-points, 576-point k-mesh for the field's response in a reduced basis): 12 min on 16 vCPUs (AMD EPYC).", "r²SCAN DFPT Γ-point phonons with their ground state (18 atoms, 270 k-points): 54 min on 16 vCPUs (AMD EPYC).", "r²SCAN single point with band energies, 2 runs (18 atoms, 36 k-points): 12 s (bands at 105 k-points) and 42 s (bands at 393 k-points) on 16 vCPUs.", "r²SCAN single point with band energies, 2 runs (18 atoms, 36 k-points): 4 s (bands at 1 k-point) and 2.6 min (bands at 393 k-points) on 4 vCPUs.", "Together these used 18 vCPU-hours."]}}